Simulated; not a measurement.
{"formula": "W3Se2S4", "space_group": "P3m1", "property": "piezoelectric response", "method": {"name": "r²SCAN+rVV10, from the Berry phases and stresses of strained cells, the Born charges and the vibrations at Γ, at 0 K, with the response to a field in r²SCAN", "program": "dft", "known_error": "In our tests of r²SCAN on three crystals like wurtzite, d₃₃ was 2 to 20% from the measured one, and a soft crystal's coefficients, or those whose electrons' and atoms' parts largely cancel, can be much further off."}, "notes": ["The coefficients are the independent ones of one domain, in Voigt's notation, with x along a and y in the plane of a and b. e is for a held strain, and d for a free crystal. Both change sign in the inverted crystal.", "The values leave out spin–orbit coupling.", "The remaining notes are on the crystal's structure and ground state.", "With spin–orbit coupling a gap in r²SCAN+rVV10 is usually too narrow, so it needn't be nearer the real one than the gap without."], "caution": "Some of these results are doubtful; see the notes after them.", "values": {"largest_longitudinal_e_C_per_m2": null, "largest_longitudinal_d_pC_per_N": null, "largest_shear_d_pC_per_N": null, "size_of_hydrostatic_d_pC_per_N": null, "largest_longitudinal_g_mV_m_per_N": null, "largest_thickness_coupling_k2_percent": null, "largest_shear_thickness_coupling_k2_percent": null, "largest_clamped_film_e31f_C_per_m2": null, "largest_harvesting_figure_GPa": null, "e_C_per_m2": null, "d_pC_per_N": null}, "structure": {"cell": {"a": 3.21, "c": 19.662}, "sites": [["W", "1a", 0, 0, 0], ["W", "1a", 0, 0, 0.3569], ["W", "1b", "1/3", "2/3", 0.6729], ["Se", "1b", "1/3", "2/3", 0.0864], ["Se", "1b", "1/3", "2/3", 0.9136], ["S", "1a", 0, 0, 0.5941], ["S", "1a", 0, 0, 0.7517], ["S", "1b", "1/3", "2/3", 0.2781], ["S", "1b", "1/3", "2/3", 0.4357]], "relaxed_in": "r²SCAN+rVV10", "starting_structure": "a calculated one from the Alexandria database"}, "ground_state": {"method": "r²SCAN+rVV10", "program": "dft", "energy_above_hull_meV_per_atom": 20, "magnetic_order": "none"}, "notes_on_the_results": {"notes": ["No reliable coefficients were found. With the atoms free, the lowest eigenvalue of the elastic constants, which counts a shear's constant twice, is −335.4 GPa, and still −14.0 GPa with the vibrations and strains stiffened by their likely error, so in this method the structure is mechanically unstable. The lowest eigenvalue belongs to the strain ε₄, with x along a and y in the plane of a and b. What the strained cells gave in r²SCAN+rVV10 follows. Those numbers are for a cell that is held in this shape, and don't count as results. Elastic constants, with the atoms free and no field: C₁₁ = 232, C₁₂ = 50.6, C₁₃ = 8.2, C₃₃ = 43.2, C₄₄ = −168 and C₁₄ = −0.9 GPa. Piezoelectric stress coefficients, with x along a and y in the plane of a and b: e₁₅ = 0.04, e₂₂ = −0.11, e₃₁ = 0.00 and e₃₃ = −0.01 C/m².", "The lowest vibration at Γ, at 4 cm⁻¹, is too near zero to tell whether the crystal would distort.", "The remaining notes are on the crystal's structure and ground state.", "At its size, the gap in r²SCAN+rVV10 is typically 20 to 40% too narrow, by our tests, and can be under half the real one."]}, "run_times": {"this_property": ["r²SCAN+rVV10 finite-difference Γ-point phonons with their ground state (9 atoms, 200 k-points): 80 s on 16 vCPUs (AMD EPYC).", "r²SCAN DFPT permittivity and Born charges with their ground state (9 atoms, 200 k-points, further k-points of its own for the field's response): 30 s on 16 vCPUs (AMD EPYC).", "r²SCAN+rVV10 single point with Berry-phase polarisation, 5 runs (9 atoms, 200 k-points): 27 to 45 s each on 4 vCPUs (AMD EPYC), summing to 2.9 min.", "Together these used 41 vCPU-minutes."]}}